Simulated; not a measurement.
{"formula": "C9H10N4O2", "space_group": "P-1", "property": "band gap", "method": {"name": "HSE06, without phonons or spin–orbit coupling, but for the values that name the coupling", "program": "dft", "known_error": ""}, "notes": ["Coordinates of k are in the reciprocal axes of the conventional cell."], "structure": {"cell": {"a": 4.463, "b": 10.051, "c": 11.313, "alpha": 107.52, "beta": 100.91, "gamma": 100.73}, "sites": [["C", "2i", 0.0085, 0.3523, 0.1229], ["C", "2i", 0.1191, 0.3563, 0.0148], ["C", "2i", 0.1631, 0.464, 0.2456], ["C", "2i", 0.1809, 0.6404, 0.66], ["C", "2i", 0.1934, 0.1974, 0.6282], ["C", "2i", 0.2448, 0.7569, 0.8866], ["C", "2i", 0.3414, 0.7517, 0.776], ["C", "2i", 0.3551, 0.1074, 0.6931], ["C", "2i", 0.4273, 0.318, 0.6137], ["H", "2i", 0.0358, 0.2429, 0.6825], ["H", "2i", 0.0468, 0.1295, 0.532], ["H", "2i", 0.182, 0.0271, 0.7091], ["H", "2i", 0.2551, 0.6351, 0.5732], ["H", "2i", 0.3105, 0.3684, 0.5515], ["H", "2i", 0.3635, 0.8435, 0.977], ["H", "2i", 0.398, 0.7249, 0.4309], ["H", "2i", 0.5173, 0.1749, 0.7863], ["H", "2i", 0.4932, 0.0516, 0.6343], ["H", "2i", 0.495, 0.5765, 0.1849], ["O", "2i", 0.2643, 0.0388, 0.1193], ["O", "2i", 0.2985, 0.1585, 0.3184], ["N", "2i", 0.0641, 0.463, 0.3511], ["N", "2i", 0.2236, 0.3673, 0.931], ["N", "2i", 0.391, 0.1411, 0.2201], ["N", "2i", 0.4085, 0.5713, 0.2609]], "relaxed_in": "r²SCAN+rVV10", "starting_structure": "a measured one from the Crystallography Open Database"}, "values": {"band_gap_eV": 3.05, "gap_type": "direct", "valence_top_at": "zone-boundary point k = (−0.5, 0.5, 0.5)", "conduction_bottom_at": "zone-boundary point k = (−0.5, 0.5, 0.5)", "least_direct_gap_eV": 3.05, "band_gap_with_spin_orbit_eV": 3.05}, "ground_state": {"method": "r²SCAN+rVV10", "program": "dft", "energy_above_hull_meV_per_atom": 335, "band_gap_eV": 2.29, "magnetic_order": "none"}, "notes_on_the_results": {"notes": ["Spin–orbit coupling doesn't change the gap in r²SCAN on this structure, and so is taken not to change HSE06's."]}, "run_times": {"this_property": ["HSE06 single point with band energies (50 atoms, 24 k-points, bands at 4 k-points): 31 s on 32 vCPUs (Intel Xeon).", "r²SCAN single point, 2 runs (50 atoms): 8 s (24 k-points) and 20 s (108 k-points) on 16 vCPUs.", "r²SCAN single point with band energies, 2 runs (50 atoms, 24 k-points): 9 s (bands at 15 k-points) and 21 s (bands at 93 k-points) on 16 vCPUs.", "r²SCAN+SOC single point with band energies (50 atoms, 24 k-points, with a search for the band edges over many further k-points): 29 s on 16 vCPUs (Intel Xeon).", "Together these used 40 vCPU-minutes.", "Of these, the runs added for a study of the band edges with spin–orbit coupling (methods run: r²SCAN, r²SCAN+SOC) used 23 vCPU-minutes.", "A calculation may also rest on runs that weren't added for it."]}}